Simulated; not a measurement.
{"material": "Nb₃Sn on O-terminated diamond(001)", "family": "contacts to diamond", "design": {"semiconductor": "diamond", "face": "(001)", "contact": "Nb3Sn", "termination": "O"}, "name": "Nb₃Sn on O-terminated diamond(001)", "semiconductor": "diamond", "semiconductor_face": "(001)", "contact": "Nb3Sn", "contact_structure": "relaxed from COD 1523423", "contact_space_group": "Pm-3n", "spin": "none, so any magnetic order is left out", "terminating_element": "O", "segregated_element": null, "method": "Periodic cells of alternating semiconductor and contact, each with two interfaces and its own orientation of the contact, which takes the strain. The learned potential PET-MAD chose each cell's endings and arrangement. Our DFT code then relaxed all but the semiconductor's middle in r²SCAN (PAW, 480 eV). A barrier joins r²SCAN's Fermi level to the bulk's HSE06 band edges through the electrostatic potential in that middle, with spin–orbit coupling in the valence edge. It and the interface energy are means of the cell's two interfaces. The interface energy is against the bulk semiconductor and the strained contact, whose strain energy is the learned potential's, at the chemical potentials given, which are in the middle of any range that is left free, and against the pure element for any added atoms. That with no reservoir has each cell at the potentials that favour it least, of those that the two crystals allow. A relaxation has settled once its forces are under 0.12 eV/Å and the next step promises under 0.03 eV, or once they are under 0.35 eV/Å and two steps have gained under 0.03 eV.", "check_against_measurements": {"summary": "This method failed its comparison with measurements on such contacts. Against published hole barriers of 38 contacts on bare or terminated diamond, it was 0.62 eV off (root mean square), and 0.31 eV too high on average. The difference between two contacts or terminations was 0.66 eV off, which ties with the 0.67 eV of predicting none. Compounds and interface energies are unchecked. That comparison came before terminated faces were made to keep their order, and a rerun of most of those cases was no better. The calculated gap is 5.30 eV, against a measured 5.47 (as quoted by Baumann and Nemanich, Journal of Applied Physics 83, 2072, 1998). So these values are this method's, and aren't known to be a real contact's.", "properties": {}}, "notes": ["with one cell, the barrier is that of the arrangement found, and another search could give a different one", "the interface energy includes the added atoms' binding, against their own gas or crystal, so it can be negative", "every interface is clean and at 0 K; the search lets the outer 3 to 4 Å of each crystal mix, which for a reactive metal can take up most or all of the contact, as that may be only 11 Å thick", "the search is short and can miss the lowest arrangement, and the barriers have no image lowering or band bending", "the k-mesh is shifted to leave out the zone's centre, so states at a band's very edge aren't sampled; a negative barrier means that the Fermi level lies in the band, and its size is rough", "VASP supplied the band edges' small steps from the k-mesh to the true extrema, and the spin–orbit shift", "each face has one terminating atom for each of its outer atoms, and the search favoured arrangements that keep that layer on it under the contact"], "electron_barrier_eV": 3.27, "hole_barrier_eV": 2.03, "hse06_band_gap_eV": 5.3, "interface_energy_J_per_m2": -4.01, "interface_energy_with_no_reservoir_J_per_m2": -3.9, "values_are": "means over the cells", "cells_without_a_result": 0, "barrier_standard_error_eV": 0.52, "barrier_standard_error_is": "from the 0.52 eV by which such a contact's cells usually scatter", "chemical_potentials_against_the_elements_eV": {"C": 0.0, "Nb": -0.17, "Sn": -0.51}, "cells": [{"contact_face": "(110)", "contact_strains_percent": [0.7, -5.1], "area_angstrom2": 38.0, "formula": "C120Nb21O12Sn6", "electron_barrier_eV": 3.27, "hole_barrier_eV": 2.03, "interface_energy_J_per_m2": -4.01, "rough_electron_barriers_at_the_semiconductors_upper_and_lower_faces_from_the_field_in_its_middle_eV": [3.41, 3.13], "k_mesh": [6, 4, 1], "largest_force_eV_per_angstrom": 0.282, "relaxation_settled": true, "thickest_mixed_layer_angstrom": 0.0, "contact_atoms": 27, "contact_atoms_over_3.6_angstrom_from_the_semiconductors": 20, "structure_from_the_learned_potential": {"lattice_angstrom": [[5.035, 0.0, 0.0], [0.0, 7.553, 0.0], [1.253, 0.879, 33.717]], "species": ["Nb", "Nb", "Sn", "Sn", "Nb", "Nb", "Nb", "O", "O", "O", "O", "O", "O", "C", "C", "C", "C", "C", "C", "C", "C", "C", "C", "C", "C", "C", "C", "C", "C", "C", "C", "C", "C", "C", "C", "C", "C", "C", "C", "C", "C", "C", "C", "C", "C", "C", "C", "C", "C", "C", "C", "C", "C", "C", "C", "C", "C", "C", "C", "C", "C", "C", "C", "C", "C", "C", "C", "C", "C", "C", "C", "C", "C", "C", "C", "C", "C", "C", "C", "C", "C", "C", "C", "C", "C", "C", "C", "C", "C", "C", "C", "C", "C", "C", "C", "C", "C", "C", "C", "C", "C", "C", "C", "C", "C", "C", "C", "C", "C", "C", "C", "C", "C", "C", "C", "C", "C", "C", "C", "C", "C", "C", "C", "C", "C", "C", "C", "C", "C", "C", "C", "C", "C", "O", "O", "O", "O", "O", "O", "Nb", "Nb", "Nb", "Nb", "Nb", "Nb", "Sn", "Sn", "Nb", "Nb", "Nb", "Nb", "Nb", "Nb", "Sn", "Sn", "Nb", "Nb", "Nb", "Nb"], "cartesian_positions_angstrom": [[5.04, 6.839, -13.949], [2.519, 1.263, -13.737], [5.039, 2.387, -12.999], [2.522, 5.95, -12.779], [5.042, 4.929, -11.465], [5.04, 0.062, -11.294], [2.52, 2.529, -11.122], [3.867, 6.269, -10.178], [1.192, 6.276, -10.188], [3.806, 3.802, -10.159], [1.231, 3.794, -10.152], [3.775, 1.254, -10.135], [1.259, 1.259, -10.133], [0.835, 6.286, -8.843], [4.226, 6.288, -8.836], [4.218, 3.776, -8.831], [0.82, 3.776, -8.824], [0.827, 1.27, -8.815], [4.207, 1.262, -8.816], [1.187, 5.036, -8.025], [3.86, 7.544, -8.022], [3.862, 5.037, -8.024], [1.187, 7.555, -8.023], [1.179, 2.523, -8.013], [3.86, 2.52, -8.018], [2.522, 5.036, -7.203], [2.528, -0.002, -7.204], [2.519, 2.52, -7.198], [5.046, 5.041, -7.037], [5.041, 7.548, -7.037], [5.036, 2.523, -7.026], [2.518, 6.294, -6.277], [2.521, 1.262, -6.28], [2.518, 3.779, -6.274], [5.039, 1.256, -6.18], [5.038, 6.294, -6.177], [5.041, 3.783, -6.179], [3.766, 1.264, -5.337], [3.765, 6.295, -5.339], [1.275, 6.294, -5.335], [1.278, 1.256, -5.342], [1.274, 3.778, -5.34], [3.768, 3.778, -5.335], [3.764, 2.519, -4.444], [1.27, 7.556, -4.446], [3.763, 5.04, -4.447], [1.271, 2.518, -4.452], [1.273, 5.03, -4.448], [3.764, 7.556, -4.451], [2.518, 0.0, -3.561], [2.518, 2.518, -3.561], [2.518, 5.036, -3.561], [0.0, 0.0, -3.561], [0.0, 2.518, -3.561], [0.0, 5.036, -3.561], [2.518, 1.259, -2.67], [2.518, 3.777, -2.67], [2.518, 6.294, -2.67], [0.0, 1.259, -2.67], [0.0, 3.777, -2.67], [5.036, 6.294, -2.67], [3.777, 6.294, -1.78], [3.777, 1.259, -1.78], [3.777, 3.777, -1.78], [1.259, 6.294, -1.78], [1.259, 1.259, -1.78], [1.259, 3.777, -1.78], [3.777, 7.553, -0.89], [3.777, 2.518, -0.89], [3.777, 5.036, -0.89], [1.259, 7.553, -0.89], [1.259, 2.518, -0.89], [1.259, 5.036, -0.89], [0.0, 5.036, 0.0], [0.0, 0.0, 0.0], [0.0, 2.518, 0.0], [2.518, 5.036, 0.0], [2.518, 0.0, 0.0], [2.518, 2.518, 0.0], [0.0, 6.294, 0.89], [0.0, 1.259, 0.89], [0.0, 3.777, 0.89], [2.518, 6.294, 0.89], [2.518, 1.259, 0.89], [2.518, 3.777, 0.89], [1.259, 3.777, 1.78], [1.259, 6.294, 1.78], [1.259, 1.259, 1.78], [3.777, 3.777, 1.78], [3.777, 6.294, 1.78], [3.777, 1.259, 1.78], [1.259, 5.036, 2.67], [1.259, 7.553, 2.67], [1.259, 2.518, 2.67], [3.777, 5.036, 2.67], [3.777, 7.553, 2.67], [3.777, 2.518, 2.67], [2.518, 2.518, 3.561], [2.518, 5.036, 3.561], [2.518, 0.0, 3.561], [5.036, 2.518, 3.561], [5.036, 5.036, 3.561], [5.036, 0.0, 3.561], [5.03, 6.288, 4.453], [2.525, 3.782, 4.444], [5.029, 1.258, 4.455], [2.53, 6.29, 4.443], [2.528, 1.258, 4.448], [5.03, 3.783, 4.449], [1.264, 6.282, 5.294], [1.265, 1.263, 5.297], [1.26, 3.787, 5.295], [3.775, 6.285, 5.389], [3.776, 3.781, 5.383], [3.775, 1.256, 5.39], [1.263, 2.538, 6.141], [1.258, 7.536, 6.137], [1.266, 5.035, 6.17], [3.771, 2.524, 6.307], [3.776, 7.539, 6.312], [3.788, 5.035, 6.327], [0.082, 7.534, 7.124], [2.434, 2.531, 7.123], [0.085, 2.534, 7.121], [2.433, 7.548, 7.126], [2.446, 5.04, 7.155], [0.085, 5.032, 7.159], [0.445, 1.251, 7.876], [2.065, 1.259, 7.877], [0.441, 3.785, 7.98], [2.092, 3.784, 7.981], [2.084, 6.299, 7.989], [0.437, 6.292, 7.984], [0.032, 1.273, 9.184], [2.48, 1.274, 9.183], [2.529, 6.315, 9.303], [0.038, 3.752, 9.308], [5.027, 6.309, 9.301], [2.489, 3.736, 9.31], [3.775, 0.176, 10.296], [1.254, 2.358, 10.435], [2.507, 5.043, 10.97], [0.011, 5.043, 10.973], [3.774, 2.094, 12.365], [1.256, 0.402, 12.391], [3.774, 6.831, 13.123], [1.257, 3.24, 13.176], [1.256, 5.978, 14.135], [3.774, 4.104, 14.172], [-0.005, 1.249, 15.068], [2.519, 1.249, 15.066], [1.258, 4.083, 16.058], [3.774, 5.918, 16.03], [3.776, 3.095, 17.032], [1.257, 6.921, 16.948], [1.256, 2.134, 18.009], [3.774, 0.314, 18.072], [-0.011, 5.046, 18.846], [2.525, 5.046, 18.844]]}, "structure_relaxed_in_r2scan": {"lattice_angstrom": [[5.035, 0.0, 0.0], [0.0, 7.553, 0.0], [1.269, 0.822, 33.652]], "species": ["Nb", "Nb", "Sn", "Sn", "Nb", "Nb", "Nb", "O", "O", "O", "O", "O", "O", "C", "C", "C", "C", "C", "C", "C", "C", "C", "C", "C", "C", "C", "C", "C", "C", "C", "C", "C", "C", "C", "C", "C", "C", "C", "C", "C", "C", "C", "C", "C", "C", "C", "C", "C", "C", "C", "C", "C", "C", "C", "C", "C", "C", "C", "C", "C", "C", "C", "C", "C", "C", "C", "C", "C", "C", "C", "C", "C", "C", "C", "C", "C", "C", "C", "C", "C", "C", "C", "C", "C", "C", "C", "C", "C", "C", "C", "C", "C", "C", "C", "C", "C", "C", "C", "C", "C", "C", "C", "C", "C", "C", "C", "C", "C", "C", "C", "C", "C", "C", "C", "C", "C", "C", "C", "C", "C", "C", "C", "C", "C", "C", "C", "C", "C", "C", "C", "C", "C", "C", "O", "O", "O", "O", "O", "O", "Nb", "Nb", "Nb", "Nb", "Nb", "Nb", "Sn", "Sn", "Nb", "Nb", "Nb", "Nb", "Nb", "Nb", "Sn", "Sn", "Nb", "Nb", "Nb", "Nb"], "cartesian_positions_angstrom": [[5.026, 6.948, -13.91], [2.508, 1.317, -13.686], [5.025, 2.432, -13.024], [2.508, 6.004, -12.854], [5.026, 4.962, -11.534], [5.025, 0.119, -11.345], [2.508, 2.47, -11.078], [3.842, 6.297, -10.201], [1.171, 6.297, -10.2], [3.802, 3.778, -10.177], [1.212, 3.777, -10.176], [3.771, 1.266, -10.104], [1.244, 1.267, -10.105], [0.8, 6.292, -8.864], [4.208, 6.291, -8.864], [4.207, 3.772, -8.851], [0.81, 3.774, -8.849], [0.81, 1.267, -8.797], [4.208, 1.264, -8.797], [1.173, 5.036, -8.036], [3.844, 7.547, -8.02], [3.84, 5.034, -8.038], [1.169, 7.546, -8.019], [1.17, 2.525, -8.009], [3.844, 2.523, -8.01], [2.507, 5.039, -7.219], [2.507, -0.001, -7.211], [2.506, 2.518, -7.2], [5.023, 5.034, -7.05], [5.023, 7.541, -7.033], [5.025, 2.525, -7.027], [2.513, 6.295, -6.286], [2.512, 1.256, -6.28], [2.511, 3.781, -6.288], [5.028, 1.256, -6.18], [5.029, 6.286, -6.183], [5.029, 3.782, -6.181], [3.756, 1.257, -5.339], [3.758, 6.292, -5.342], [1.266, 6.294, -5.342], [1.266, 1.259, -5.339], [1.266, 3.778, -5.343], [3.756, 3.778, -5.342], [3.764, 2.517, -4.45], [1.272, 7.554, -4.45], [3.764, 5.035, -4.45], [1.272, 2.519, -4.45], [1.271, 5.034, -4.452], [3.764, 7.551, -4.45], [2.518, 0.0, -3.561], [2.518, 2.518, -3.561], [2.518, 5.036, -3.561], [0.0, 0.0, -3.561], [0.0, 2.518, -3.561], [0.0, 5.036, -3.561], [2.518, 1.259, -2.67], [2.518, 3.777, -2.67], [2.518, 6.294, -2.67], [0.0, 1.259, -2.67], [0.0, 3.777, -2.67], [5.036, 6.294, -2.67], [3.777, 6.294, -1.78], [3.777, 1.259, -1.78], [3.777, 3.777, -1.78], [1.259, 6.294, -1.78], [1.259, 1.259, -1.78], [1.259, 3.777, -1.78], [3.777, 7.553, -0.89], [3.777, 2.518, -0.89], [3.777, 5.036, -0.89], [1.259, 7.553, -0.89], [1.259, 2.518, -0.89], [1.259, 5.036, -0.89], [0.0, 5.036, 0.0], [0.0, 0.0, 0.0], [0.0, 2.518, 0.0], [2.518, 5.036, 0.0], [2.518, 0.0, 0.0], [2.518, 2.518, 0.0], [0.0, 6.294, 0.89], [0.0, 1.259, 0.89], [0.0, 3.777, 0.89], [2.518, 6.294, 0.89], [2.518, 1.259, 0.89], [2.518, 3.777, 0.89], [1.259, 3.777, 1.78], [1.259, 6.294, 1.78], [1.259, 1.259, 1.78], [3.777, 3.777, 1.78], [3.777, 6.294, 1.78], [3.777, 1.259, 1.78], [1.259, 5.036, 2.67], [1.259, 7.553, 2.67], [1.259, 2.518, 2.67], [3.777, 5.036, 2.67], [3.777, 7.553, 2.67], [3.777, 2.518, 2.67], [2.518, 2.518, 3.561], [2.518, 5.036, 3.561], [2.518, 0.0, 3.561], [5.036, 2.518, 3.561], [5.036, 5.036, 3.561], [5.036, 0.0, 3.561], [5.027, 6.29, 4.449], [2.528, 3.781, 4.453], [5.028, 1.26, 4.451], [2.53, 6.29, 4.454], [2.531, 1.259, 4.451], [5.024, 3.781, 4.451], [1.259, 6.287, 5.295], [1.262, 1.252, 5.294], [1.258, 3.782, 5.295], [3.781, 6.291, 5.394], [3.777, 3.775, 5.394], [3.779, 1.259, 5.39], [1.259, 2.529, 6.139], [1.264, 7.532, 6.145], [1.256, 5.036, 6.166], [3.779, 2.522, 6.315], [3.781, 7.547, 6.308], [3.773, 5.033, 6.33], [0.079, 7.546, 7.118], [2.44, 2.521, 7.116], [0.079, 2.537, 7.118], [2.448, 7.536, 7.118], [2.44, 5.037, 7.154], [0.073, 5.044, 7.153], [0.445, 1.259, 7.877], [2.077, 1.245, 7.88], [0.431, 3.792, 7.981], [2.078, 3.78, 7.972], [2.091, 6.295, 7.983], [0.436, 6.3, 7.983], [0.041, 1.276, 9.177], [2.478, 1.273, 9.18], [2.538, 6.32, 9.287], [0.042, 3.75, 9.299], [5.019, 6.322, 9.286], [2.469, 3.753, 9.292], [3.778, 0.201, 10.302], [1.259, 2.351, 10.481], [2.521, 5.04, 10.977], [-0.002, 5.042, 10.978], [3.777, 2.124, 12.276], [1.26, 0.42, 12.323], [3.777, 6.835, 13.078], [1.26, 3.279, 13.139], [1.26, 6.014, 14.118], [3.777, 4.125, 14.128], [0.007, 1.284, 15.008], [2.512, 1.284, 15.008], [1.259, 4.166, 16.012], [3.777, 5.93, 15.982], [3.777, 3.121, 16.944], [1.26, 6.974, 16.888], [1.259, 2.138, 17.924], [3.777, 0.365, 18.007], [0.013, 5.062, 18.77], [2.505, 5.063, 18.77]]}}], "notes_on_the_results": {"notes": ["the search could add or remove atoms at the chemical potentials given, as if from a reservoir, and the interface energy includes what that gained; had the two crystals been their only source, with pure elements left over, the same cells would give −3.90 J/m², or less if those elements reacted in turn"]}, "run_times": ["structure search with the learned potential PET-MAD, 4 runs (113 to 211 atoms): 696 to 2,366 s each on 16 vCPUs (AMD EPYC, Intel Xeon).", "r²SCAN relaxation in our DFT code (159 atoms): 1,014 s on 16 vCPUs (Intel Xeon).", "r²SCAN single point in our DFT code (159 atoms): 803 s on 16 vCPUs (Intel Xeon)."]}